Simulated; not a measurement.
{"material": "amorphous SiO₂/largely crystalline HfO₂ with an oxide layer of 75% Ga and 25% Al", "family": "dipole layers between amorphous silica and largely crystalline hafnia", "design": {"dopant": "Al", "codopant": "Ga", "share": 75}, "added_cations_1e14_per_cm2": {"Al": 1.81, "Ga": 5.44}, "method": "Learned potentials made this structure. NEP89 quenched the two films, and PET-MAD relaxed them, and then, with every mass set to 25 u, melted the middle of the stack at 5000 K, held it at 3200 K for 4.5 ps, cooled it to 1400 K in 9 ps and then to 100 K, and relaxed it. r²SCAN at 500 eV (PAW, Γ point, dipole correction) then relaxed it for up to 12 steps, towards 0.12 eV/Å. Atoms tagged 0 stayed where the potentials put them, and those tagged 2 moved as one body. The undoped stacks' and crystalline oxides' values were calculated beforehand in the DFT code, with the same PAW files. A threshold shift is the vacuum step of a blank, which is the same stack with a layer of HfO₂, less this stack's.", "check_against_measurements": "This method missed its check: for six elements, differences between mean shifts were 0.32 V off, where 0.25 was allowed and predicting no change gives 0.44. That supports a large change's direction, and not its size. The other quantities are unchecked. Measured with Al alone, in other stacks: +40 mV for each 10¹⁴/cm² (Suarez-Segovia et al., IEEE Electron Device Letters), and +0.12 V for 0.56 nm of its oxide (Zheng et al., IEEE Transactions on Electron Devices, 2022). No measured shift was compared for Ga.", "limits": "There is no silicon channel, gate metal or fixed charge, and the layer was put at the interface by hand. The potentials have no explicit long-range electrostatics. PET-MAD's energies favour large dipoles more than r²SCAN's do, so it probably exaggerates differences between layers. The slab's free faces can set its gap. The melt's height is fixed by an assumed volume for each oxide, which the added thickness mostly repeats.", "note": "This is one small glass. Its step scatters from glass to glass by 0.6 to 1.2 V, depending on the layer, so only the mean of many is a prediction. A state's shares are as the DFT code divides it among the atoms, and another division would give other shares.", "zero_of_the_shifts": "The blank only adds HfO₂ to HfO₂, which should shift nothing, yet its vacuum step lies 0.26 ± 0.05 V from that of the stack with no layer, for an unknown cause. So the zero of these shifts is unsure by about that much, and those from the blank were mostly more negative than the measured ones.", "threshold_shift_of_all_cells_V": {"mean": 0.098, "standard_error": 0.073, "cells": 128, "mean_from_the_stack_with_no_layer": 0.363}, "r2SCAN": {"vacuum_step_hafnia_less_silica_eV": -1.807, "slab_gap_eV": 3.892, "highest_filled_state_shares": {"Si": 0.02, "O": 0.95, "Hf": 0.0, "Ga": 0.03, "Al": 0.0}, "lowest_empty_state_shares": {"Si": 0.0, "O": 0.4, "Hf": 0.58, "Ga": 0.01, "Al": 0.0}, "threshold_shift_V": 0.411, "largest_force_left_eV_per_angstrom": 0.094, "dopants": {"Al": {"effective_coordination_number": 3.92, "oxygen_bond_angstrom": 1.774, "share_of_its_oxygens_on_Si": 0.38, "share_of_its_oxygens_on_Hf": 0.75}, "Ga": {"effective_coordination_number": 3.86, "oxygen_bond_angstrom": 1.855, "share_of_its_oxygens_on_Si": 0.52, "share_of_its_oxygens_on_Hf": 0.57}}, "Si_O_Si_bridges": 39, "oxygens_on_one_Si": 18, "O_O_bonds": 0}, "structure_from_the_learned_potentials": {"cell_angstrom": [10.5, 10.5, 28.0], "elements": "Si O O Si O O O O O O O O O O Si O O O O Si O Si O Si O O O Si O O Si O Si Si O O O O O Si O O Si Si Si Si Si O O O O O O Si Si O O O Si Si Si Si O O O O O O Si Si O O O O Hf O O Hf Hf O O Hf O O O O O Hf Hf O O Hf Hf O O Hf O O O O O Hf O O O Hf Hf Hf O O Hf O O O Hf O O O O O O O O Hf O Hf Hf Hf Hf O O O O O O O O Hf Hf Hf Hf O O O Ga Al O Ga O O O O O O Ga Al O O Ga O Ga O Ga O", "tags": "10011111001101001000000010101101100110010001010000011001001111001111100122122122222111111222112121112121222112121222112211221121211122121222111111111111111111111111", "positions_angstrom": [[6.023, 5.764, 9.564], [6.033, 1.217, 6.07], [3.886, 8.082, 8.386], [5.494, 5.399, 15.546], [1.091, 10.3, 11.027], [0.786, 4.651, 12.316], [10.336, 0.772, 9.053], [6.668, 4.339, 9.982], [4.447, 2.524, 7.797], [1.002, 2.716, 5.034], [4.676, 5.854, 10.492], [6.37, 10.436, 12.221], [8.086, 0.843, 7.756], [1.587, 8.02, 9.595], [3.244, 1.565, 8.327], [6.092, 9.52, 7.603], [3.454, 5.924, 12.897], [9.304, 9.105, 7.805], [6.905, 5.936, 5.799], [1.547, 9.244, 5.637], [5.449, 5.414, 8.049], [9.769, 4.477, 8.266], [0.288, 3.91, 7.166], [2.596, 6.413, 5.76], [8.928, 0.761, 12.68], [10.462, 9.365, 5.358], [8.253, 9.766, 10.024], [6.982, 0.121, 6.773], [6.11, 5.326, 12.629], [4.345, 3.592, 12.064], [2.14, 1.703, 5.648], [8.913, 4.021, 11.387], [3.368, 0.268, 13.818], [4.805, 9.402, 8.574], [7.857, 9.764, 5.704], [8.778, 3.306, 8.89], [1.962, 0.948, 14.271], [8.753, 5.523, 7.576], [1.642, 5.239, 5.162], [4.599, 5.228, 12.001], [5.622, 3.816, 5.898], [9.032, 7.354, 5.742], [8.516, 5.862, 6.012], [7.418, 1.15, 12.285], [4.952, 2.414, 6.246], [0.947, 1.175, 10.161], [9.152, 8.893, 6.17], [4.192, 6.049, 5.741], [2.104, 0.169, 5.096], [2.278, 7.878, 5.055], [9.487, 4.816, 5.151], [2.444, 1.676, 9.723], [10.004, 8.092, 11.212], [5.515, 5.344, 6.413], [2.284, 7.912, 8.138], [5.126, 9.552, 10.152], [2.138, 6.531, 7.315], [2.01, 1.713, 7.284], [8.988, 10.403, 8.748], [1.012, 8.666, 10.95], [0.021, 4.022, 11.073], [7.904, 3.401, 10.268], [3.814, 0.082, 8.164], [1.738, 9.137, 7.241], [0.174, 4.808, 9.619], [7.356, 2.009, 10.914], [7.085, 6.978, 9.877], [3.737, 0.133, 12.253], [5.014, 9.682, 11.755], [0.465, 4.179, 5.576], [3.65, 2.209, 5.299], [4.78, 8.309, 12.535], [7.264, 10.139, 22.9], [2.017, 3.128, 22.917], [0.201, 5.009, 14.195], [2.017, 10.132, 22.905], [4.46, 6.624, 22.966], [8.847, 9.587, 16.231], [5.889, 3.128, 21.426], [9.704, 3.131, 22.963], [7.264, 3.135, 22.893], [0.644, 10.133, 21.434], [9.706, 6.635, 22.957], [0.142, 9.675, 14.592], [5.9, 5.107, 17.098], [9.026, 7.834, 15.194], [3.473, 6.003, 18.305], [2.155, 1.604, 18.814], [5.084, 4.746, 18.804], [2.016, 6.635, 22.916], [4.46, 3.122, 22.961], [0.646, 3.134, 21.442], [1.745, 10.089, 16.135], [0.799, 3.072, 19.281], [10.029, 4.882, 21.148], [7.292, 1.463, 18.717], [2.053, 8.38, 20.954], [1.101, 10.29, 19.381], [8.7, 2.544, 17.992], [9.338, 1.104, 15.689], [7.301, 8.382, 20.949], [1.81, 4.809, 18.692], [10.027, 8.384, 21.142], [8.16, 7.454, 17.575], [2.056, 4.885, 20.961], [8.559, 8.383, 22.531], [3.308, 1.375, 22.539], [10.152, 2.952, 16.694], [0.219, 9.192, 17.172], [7.302, 4.89, 20.945], [1.235, 8.424, 18.728], [4.46, 10.125, 22.964], [9.3, 4.794, 15.897], [9.706, 10.133, 22.957], [8.556, 1.383, 22.528], [7.3, 1.383, 20.942], [0.753, 6.565, 19.252], [2.533, 8.404, 17.237], [10.028, 1.386, 21.144], [4.773, 1.376, 21.142], [6.048, 3.034, 19.303], [9.189, 5.986, 13.397], [4.778, 4.879, 21.151], [3.308, 8.374, 22.539], [5.942, 6.604, 19.35], [6.913, 8.329, 18.781], [8.556, 4.882, 22.531], [10.362, 1.136, 13.97], [5.89, 10.128, 21.431], [1.106, 4.362, 16.953], [6.869, 6.17, 15.025], [5.131, 3.963, 14.975], [2.052, 1.387, 20.954], [4.776, 8.376, 21.148], [7.923, 8.01, 12.495], [7.266, 6.634, 22.91], [1.119, 1.413, 17.037], [0.647, 6.633, 21.439], [5.895, 6.629, 21.436], [3.312, 4.876, 22.544], [10.109, 7.895, 13.448], [1.008, 6.786, 14.4], [6.008, 1.13, 17.036], [3.368, 3.378, 18.751], [6.288, 0.915, 15.171], [8.165, 8.159, 10.732], [6.831, 2.038, 13.619], [8.392, 6.347, 16.134], [5.848, 10.251, 19.313], [4.299, 6.517, 15.503], [3.317, 0.348, 17.575], [3.182, 9.321, 14.631], [0.161, 2.995, 14.624], [7.194, 9.904, 15.203], [5.152, 2.95, 13.511], [4.968, 10.354, 17.758], [1.65, 8.236, 12.387], [8.085, 10.056, 18.119], [3.217, 7.662, 13.303], [0.422, 2.407, 11.076], [7.345, 6.457, 13.207], [5.306, 8.615, 17.471], [4.009, 7.325, 17.086], [4.552, 1.238, 14.454]]}, "structure_after_r2SCAN": {"cell_angstrom": [10.5, 10.5, 28.0], "elements": "Si O O Si O O O O O O O O O O Si O O O O Si O Si O Si O O O Si O O Si O Si Si O O O O O Si O O Si Si Si Si Si O O O O O O Si Si O O O Si Si Si Si O O O O O O Si Si O O O O Hf O O Hf Hf O O Hf O O O O O Hf Hf O O Hf Hf O O Hf O O O O O Hf O O O Hf Hf Hf O O Hf O O O Hf O O O O O O O O Hf O Hf Hf Hf Hf O O O O O O O O Hf Hf Hf Hf O O O Ga Al O Ga O O O O O O Ga Al O O Ga O Ga O Ga O", "tags": "10011111001101001000000010101101100110010001010000011001001111001111100122122122222111111222112121112121222112121222112211221121211122121222111111111111111111111111", "positions_angstrom": [[6.037, 5.875, 9.499], [6.033, 1.217, 6.07], [3.886, 8.082, 8.386], [5.205, 5.578, 15.162], [1.023, 10.288, 10.986], [0.698, 4.686, 12.359], [10.34, 0.836, 9.021], [6.729, 4.512, 10.006], [4.447, 2.524, 7.797], [1.002, 2.716, 5.034], [4.66, 6.02, 10.355], [6.197, 10.5, 12.183], [8.086, 0.843, 7.756], [1.58, 7.998, 9.583], [3.244, 1.565, 8.327], [6.092, 9.52, 7.603], [3.273, 5.912, 12.633], [9.304, 9.105, 7.805], [6.905, 5.936, 5.799], [1.547, 9.244, 5.637], [5.449, 5.414, 8.049], [9.769, 4.477, 8.266], [0.288, 3.91, 7.166], [2.596, 6.413, 5.76], [8.713, 0.836, 12.439], [10.462, 9.365, 5.358], [8.254, 9.85, 10.003], [6.982, 0.121, 6.773], [5.947, 5.374, 12.524], [4.245, 3.652, 11.742], [2.14, 1.703, 5.648], [8.869, 3.881, 11.385], [3.164, 0.364, 13.575], [4.805, 9.402, 8.574], [7.857, 9.764, 5.704], [8.736, 3.312, 8.837], [1.75, 1.074, 13.934], [8.753, 5.523, 7.576], [1.642, 5.239, 5.162], [4.476, 5.288, 11.786], [5.622, 3.816, 5.898], [9.032, 7.354, 5.742], [8.516, 5.862, 6.012], [7.206, 1.237, 12.099], [4.952, 2.414, 6.246], [0.939, 1.184, 10.157], [9.152, 8.893, 6.17], [4.192, 6.049, 5.741], [2.104, 0.169, 5.096], [2.278, 7.878, 5.055], [9.487, 4.816, 5.151], [2.426, 1.69, 9.718], [9.957, 8.095, 11.112], [5.515, 5.344, 6.413], [2.284, 7.912, 8.138], [5.153, 9.482, 10.137], [2.138, 6.531, 7.315], [2.01, 1.713, 7.284], [9.01, 10.433, 8.724], [0.979, 8.654, 10.913], [-0.018, 3.996, 11.125], [7.849, 3.423, 10.194], [3.814, 0.082, 8.164], [1.738, 9.137, 7.241], [0.138, 4.755, 9.654], [7.122, 2.058, 10.712], [7.083, 7.1, 9.739], [3.581, 0.084, 12.045], [4.908, 9.643, 11.715], [0.465, 4.179, 5.576], [3.65, 2.209, 5.299], [4.686, 8.314, 12.558], [6.866, 10.313, 22.51], [1.618, 3.302, 22.527], [0.116, 5.086, 14.261], [1.618, 10.307, 22.515], [4.061, 6.799, 22.576], [8.551, 9.728, 15.977], [5.49, 3.302, 21.036], [9.305, 3.306, 22.573], [6.865, 3.31, 22.503], [0.245, 10.308, 21.043], [9.307, 6.809, 22.567], [-0.062, 9.801, 14.313], [5.46, 5.374, 16.752], [8.835, 7.94, 15.033], [3.08, 6.17, 17.874], [1.829, 1.763, 18.447], [4.679, 4.922, 18.444], [1.617, 6.809, 22.526], [4.061, 3.297, 22.571], [0.247, 3.308, 21.052], [1.461, 10.221, 15.815], [0.387, 3.253, 18.77], [9.63, 5.057, 20.758], [6.884, 1.606, 18.372], [1.654, 8.555, 20.564], [0.75, 10.46, 19.017], [8.307, 2.636, 17.667], [9.068, 1.183, 15.404], [6.902, 8.556, 20.558], [1.419, 4.98, 18.207], [9.628, 8.558, 20.752], [7.867, 7.554, 17.367], [1.657, 5.06, 20.57], [8.16, 8.557, 22.14], [2.91, 1.55, 22.149], [9.813, 2.985, 16.44], [-0.069, 9.34, 16.867], [6.904, 5.065, 20.554], [0.933, 8.574, 18.394], [4.06, 10.3, 22.574], [8.991, 4.869, 15.808], [9.307, 10.307, 22.566], [8.157, 1.557, 22.137], [6.9, 1.558, 20.552], [0.39, 6.711, 18.855], [2.263, 8.58, 16.952], [9.629, 1.56, 20.753], [4.374, 1.55, 20.752], [5.654, 3.212, 18.915], [9.095, 6.024, 13.342], [4.379, 5.053, 20.761], [2.909, 8.549, 22.149], [5.513, 6.789, 18.988], [6.563, 8.478, 18.429], [8.157, 5.057, 22.141], [10.166, 1.26, 13.643], [5.491, 10.303, 21.041], [0.889, 4.533, 16.383], [6.64, 6.31, 14.792], [4.801, 4.116, 14.694], [1.654, 1.562, 20.564], [4.377, 8.551, 20.758], [7.849, 8.046, 12.356], [6.867, 6.808, 22.52], [0.842, 1.554, 16.681], [0.248, 6.808, 21.049], [5.496, 6.803, 21.046], [2.912, 5.05, 22.154], [10.001, 7.934, 13.334], [0.905, 6.907, 14.385], [5.676, 1.267, 16.682], [2.972, 3.573, 18.41], [6.06, 1.002, 14.852], [8.143, 8.229, 10.626], [6.644, 2.175, 13.407], [8.136, 6.458, 15.931], [5.459, 10.398, 18.942], [4.016, 6.758, 15.048], [3.005, 0.524, 17.287], [3.007, 9.508, 14.509], [-0.198, 3.064, 14.396], [6.891, 9.957, 14.958], [4.943, 3.058, 13.261], [4.634, 10.483, 17.368], [1.581, 8.229, 12.353], [7.741, 10.196, 17.83], [3.134, 7.585, 13.293], [0.427, 2.368, 11.168], [7.261, 6.477, 13.012], [5.006, 8.762, 17.065], [3.71, 7.484, 16.703], [4.327, 1.383, 14.16]]}, "run_times": ["melt and quench of 2 cells with the learned potential PET-MAD, 64 runs (164 atoms): 2,758 to 4,999 s each on 4 vCPUs (AMD EPYC, Intel Xeon).", "r²SCAN relaxation, 128 runs (164 atoms): 114 to 558 s each on 16 vCPUs (AMD EPYC, Intel Xeon).", "HSE06 single point, 4 runs (164 atoms): 427 to 525 s each on 16 vCPUs (AMD EPYC)."]}